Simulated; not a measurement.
{"formula": "Cs2NaCeCl6", "space_group": "Fm-3m", "property": "relaxed structure and formation energy", "method": {"name": "r²SCAN+U (U = 1 eV on Ce)", "program": "dft", "known_error": "On oxides and halides of Ce and uranium in our tests, it missed measured formation enthalpies by 0.04 eV per atom on average."}, "notes": ["The hull is built from a list of measured and predicted phases of these elements, in the same method. Most of those were relaxed by a learned potential and then loosely by DFT, which in a few left the potential's cell as it was.", "The energies of the metals with a U, and of O₂, F₂ and Cl₂, each have a shift that is fitted to measured formation enthalpies.", "The formation energy is relative to bcc Cs, bcc Na, Ce's fitted energy and Cl₂'s fitted energy.", "Our list of phases has no other structure of this formula, so none was compared.", "The electrons with a U may settle in several states, and this is the lowest that a search found in this cell. The moment on Ce is the spin alone, without the orbital moment, which opposes the spin and is usually larger.", "In our tests on UO₂, CeO₂ and CeF₃, the gap in r²SCAN+U was about 1 to 3 eV too narrow (against the measured gaps in Chen and Kaltsoyannis, J. Phys. Chem. C 126, 11426, 2022; Lukens et al., Chemical Science, 2023; and Itoh et al., Journal of Luminescence, 2009).", "r²SCAN+U can choose the wrong magnetic order, or give one to a crystal that really has none."], "caution": "Some of these results are doubtful; see the notes after them.", "structure": {"cell": {"a": 10.963}, "sites": [["Cs", "8c", 0.25, 0.25, 0.25], ["Na", "4a", 0, 0, 0], ["Ce", "4b", 0.5, 0.5, 0.5], ["Cl", "24e", 0.2497, 0, 0]], "relaxed_in": "r²SCAN+U (U = 1 eV on Ce)", "before_relaxation": {"source": "a calculated one from the Materials Project", "space_group": "Fm-3m", "cell": {"a": 11.112}, "sites": [["Cs", "8c", 0.25, 0.25, 0.25], ["Na", "4a", 0, 0, 0], ["Ce", "4b", 0.5, 0.5, 0.5], ["Cl", "24e", 0.2524, 0, 0]]}}, "values": {"formation_energy_eV_per_atom": -2.455, "energy_above_hull_meV_per_atom": 0, "band_gap_eV": 2.15, "gap_is_direct": true, "least_direct_gap_eV": 2.15, "density_g_per_cm3": 3.23, "volume_Å3_per_atom": 32.94, "magnetic_order": "ferromagnetic", "kind_of_order_is_decided_in_this_method": false, "net_moment_μB_per_formula_unit": 1.0, "dimensions_of_bonding": 3, "is_polar": false, "nearest_neighbours_Å": {"Ce–Cl": 2.74, "Na–Cl": 2.74, "Cs–Cl": 3.88}, "neighbours": {"Cs": "12 Cl at 3.88 Å [CsCl₁₂ cuboctahedron]", "Na": "6 Cl at 2.74 Å [NaCl₆ octahedron]", "Ce": "6 Cl at 2.74 Å [CeCl₆ octahedron]", "Cl": "1 Na at 2.74 Å, 1 Ce at 2.74 Å and 4 Cs at 3.88 Å"}, "lowest_mixture_of_other_formulas": [{"formula": "Cs2CeCl5", "space_group": "Pnma", "share_of_atoms": 0.8, "formation_energy_eV_per_atom": -2.544, "structure_is_by_analogy": true}, {"formula": "NaCl", "space_group": "Fm-3m", "share_of_atoms": 0.2, "formation_energy_eV_per_atom": -2.086, "structure_is_from": "the Materials Project"}], "energy_above_that_mixture_meV_per_atom": -3}, "measured": ["Measured: formation enthalpy -2389 kJ/mol, or -2.476 eV/atom (ideal cryolite (elpasolite), cubic, single crystal, 298 K, solution calorimetry with thermochemical cycle).", "Measured: formation enthalpy -2389 kJ/mol (ideal cryolite (elpasolite), cubic, single crystal, 298 K, solution calorimetry with thermochemical cycle).", "Measured on Cs2NaCeCl6 (Fm-3m): optical gap 3.52 eV (nanostructure, UV-vis absorption)."], "notes_on_the_results": {"notes": ["A learned potential took the relaxation's first steps, and DFT finished it. Its relaxation looked for no distortion of lower symmetry, except any that an order of spins or orbitals brings. A separate calculation of its harmonic phonons, in the same method, gave an imaginary mode. That may mean that the crystal would distort at 0 K, but in a metal or a magnet it can also be only an error of that calculation. These values are for the structure as given.", "Through its 6 Cl, Na shares corners with 6 Ce. Through its 6 Cl, Ce shares corners with 6 Na. That count leaves out Cs.", "The relaxed crystal is itself among the listed phases, one from the Materials Project, and the Materials Project or the COD lists a sample in its space group.", "The magnetic order is undecided, since the lowest states are too close to rank with confidence. The spins lie 7.8 Å or more apart and hardly couple, so they would be paramagnetic at all but the lowest temperatures.", "Occupations of the f shells' natural orbitals, out of 1 for each spin, with U = 1 eV on Ce: Ce, majority 1.00, 0.03 × 3, 0.01 × 3 and minority 0.02 × 3, 0.01 × 3, 0.00.", "The band gap is direct, at L. Both edges of the gap belong to the majority spin. The valence bands are as high at W, to within 0.01 eV."]}, "run_times": {"relaxation_and_ground_state": ["r²SCAN+U single point, 11 runs: from 6 s (10 atoms, 3×3×3 k-mesh, light settings) to 54 s (20 atoms, 32 k-points, spin-polarised, light settings) on 4 vCPUs (AMD EPYC), summing to 3.5 min.", "r²SCAN+U single point (20 atoms, 64 k-points, spin-polarised): 19 s on 16 vCPUs (AMD EPYC).", "r²SCAN+U search for the lowest filling of the orbitals, 2 runs (10 atoms, 2×2×2 k-mesh, spin-polarised, light settings): 7 to 8 s each on 4 vCPUs (AMD EPYC).", "r²SCAN+U relaxation (10 atoms, 3×3×3 k-mesh, spin-polarised, 4 steps): 34 s on 4 vCPUs (AMD EPYC).", "r²SCAN+U single point with band energies, 2 runs (10 atoms, 128 k-points, spin-polarised): 25 s (bands at 20 k-points) and 26 s (bands at 13 k-points) on 4 vCPUs (AMD EPYC).", "Together these used 26 vCPU-minutes."]}}